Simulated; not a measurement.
{"formula": "AgGaS2", "space_group": "I-42d", "property": "point defect", "of": {"defect": "Eu on Ag's site"}, "method": {"name": "HSE06 supercell at one k-point, with the atoms held where r²SCAN left them after a search in PBEsol, and corrected for its size", "program": "VASP 6.6.1, with our DFT code for the band gap and the permittivities, and pydefect 0.10.1 for the correction", "known_error": "Levels of a 4f shell weren't checked against measurement, but in r²SCAN Eu's lay 1.1 and 2.9 eV nearer the valence band, in two crystals, than an empirical model of spectra puts them."}, "notes": ["Charges from +4 to 0 were calculated, in a supercell of 48 atoms whose images lie 10.5 Å apart. There, at one mean-value k-point, away from Γ, VASP relaxed 16 defect structures with PBEsol, and then, with r²SCAN, the best at each charge that the defect held. A relaxation stops, often at its first step in the second functional, once it is predicted to gain under 4 meV more in the first or 8 meV in the second, and that gain is counted. One that runs out of steps may have up to 50 meV left. The size correction (after Kumagai and Oba) uses a static permittivity of 9.0 to 9.1 by axis.", "Each charge's spin was set by Hund's rule.", "The remaining notes are on the crystal's structure and ground state.", "r²SCAN puts Cu's and Ag's filled d levels too high, so such a compound's gap is typically 0.6 to 1.1 eV too narrow, and can close."], "caution": "Some of these results are doubtful; see the notes after them.", "values": {"stable_charges": null, "transition_levels": null}, "structure": {"cell": {"a": 5.756, "c": 10.391}, "sites": [["Ag", "4a", 0, 0, 0], ["Ga", "4b", 0, 0, 0.5], ["S", "8d", 0.2893, 0.25, 0.125]], "relaxed_in": "r²SCAN", "starting_structure": "a measured one from the Crystallography Open Database"}, "ground_state": {"method": "r²SCAN", "program": "our DFT code", "energy_above_hull_meV_per_atom": 0, "magnetic_order": "none"}, "notes_on_the_results": {"notes": ["VASP then ran HSE06 on three of the defect's structures and on the perfect cell, with the atoms held. Those are the states that were stable in r²SCAN or might become so, and the hybrid hasn't tested any other charge. The valence-band top is the perfect cell's highest level, moved by r²SCAN's step from its k-point to the true top, and the gap of 2.2 eV is HSE06's by our DFT code.", "Its levels in HSE06 aren't settled, since not every run finished soundly.", "Counting from the valence-band top, the study from r²SCAN's energies, in the same gap, has (+1/0) not settled.", "These further numbers aren't settled. By HSE06's own states, at +1 and 0, the charge is +1 throughout the gap."]}, "run_times": {"this_property": ["Our DFT code, r²SCAN single point (8 atoms, 75 k-points): 6 s on 4 vCPUs (AMD EPYC).", "Our DFT code, HSE06 single point with band energies (8 atoms, 75 k-points, bands at 1 k-point): 32 s on 16 vCPUs (AMD EPYC).", "Our DFT code, r²SCAN single point with band energies (8 atoms, 5×5×5 k-mesh, bands at 4 k-points): 8 s on 4 vCPUs (AMD EPYC).", "Our DFT code, r²SCAN DFPT Γ-point phonons, permittivity and Born charges with their ground state (8 atoms, 5×5×5 k-mesh, further k-points of its own for the field's response): 34 s on 16 vCPUs (AMD EPYC).", "pydefect, finite-size charge corrections, 14 runs: 2 to 3 s each on 4 vCPUs, summing to 30 s.", "Its runs, timed or not, include those on the perfect crystal, and the semilocal search for the defect's structures."]}}